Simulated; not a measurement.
{"formula": "Nb6Mo5Pd", "space_group": "Immm", "property": "optical response and colour of a metal", "method": {"name": "r²SCAN", "program": "dft", "known_error": "In our tests on 21 metals, its reflectance near 633 nm missed the measured one by 4 percentage points in the median, but by 19 to 28 in copper, TiN and AuAl₂, and in an earlier test by 38 in VN."}, "notes": ["The spectrum is that of independent particles, without local fields or spin–orbit coupling. The free electrons' damping isn't calculated, but taken as 0.1 eV. The transitions between bands are smeared by 0.1 eV, and their lifetimes, which would smooth peaks and dips, are left out.", "A reflectance is a flat surface's at normal incidence, and the colour is that of its mirror reflection in daylight. They and ε are means over polarisations. The film is free-standing and has that mean ε, and the sunlight is AM1.5G. The sphere is far smaller than the wavelength, and a value for a range is a mean over photon energy.", "The lowest plasmon is taken as the first energy at which ε₁ rises through zero with an ε₂ under 2, or under 5 if that zero is sharp. The strongest peak of energy loss can lie far higher. Over 8 eV ε₁ often grazes zero, so the plasmon can be many eV wide, and another zero could have counted. Its energy hasn't been tested against measurement."], "values": {"unscreened_plasma_energy_of_free_electrons_eV": 4.47, "least_unscreened_plasma_energy_over_polarisations_eV": 4.21, "polarisation_of_plasmon_and_onset": "along b", "lowest_plasmon_eV": 11.24, "interband_onset_eV": null, "reflectance_percent": {"450 nm": 57, "550 nm": 63, "633 nm": 69, "650 nm": 69}, "permittivity_at_633_nm": {"ε1": -13, "ε2": 34}, "interband_ε2": {"0.5 eV": 135, "0.75 eV": 85, "1 eV": 60, "1.25 eV": 54, "1.5 eV": 47, "2 eV": 32, "3 eV": 21, "5 eV": 17}, "plasmonic_quality_−ε1/ε2_at_633_nm": 0.37, "colour_CIELAB": {"L*": 84, "a*": 2, "b*": 6, "C*": 6}, "sunlight_absorbed_by_an_opaque_piece_percent": 32, "daylight_through_a_10_nm_film_percent": 15, "width_of_hyperbolic_range_eV": 0.0, "absorption_of_a_small_sphere_in_water_um2_per_um3": {"400 to 700 nm": 11, "700 to 1350 nm": 2.8}, "mean_interband_ε2_from_800_to_2500_nm": 71}, "structure": {"cell": {"a": 4.554, "b": 6.437, "c": 13.632}, "sites": [["Nb", "4g", 0, 0.2411, 0], ["Nb", "8l", 0, 0.2539, 0.3307], ["Mo", "2b", 0, 0.5, 0.5], ["Mo", "4i", 0, 0, 0.1672], ["Mo", "4j", 0.5, 0, 0.3368], ["Pd", "2c", 0.5, 0.5, 0]], "relaxed_in": "r²SCAN", "starting_structure": "a calculated one from the Alexandria database"}, "ground_state": {"method": "r²SCAN", "program": "dft", "energy_above_hull_meV_per_atom": 22, "magnetic_order": "none"}, "notes_on_the_results": {"notes": ["The free electrons' plasma energy is 4.47 eV (4.2 along a, 4.9 along b and 4.2 along c). The plasmon is given for light polarised along b, where the crystal conducts best. With the transitions between bands, the lowest plasmon lies at 11.24 eV, where that polarisation's ε₁ rises through zero and ε₂, with the free electrons' part, is 1.3.", "For light polarised along b, the ε₂ of the transitions between bands is already over 1 at 0.3 eV, the lowest energy that is looked at, so no onset is given. A clear window, in which it stays under 1 just above the plasmon, is looked for only where the plasmon lies under 5 eV.", "At 633 nm, depending on the polarisation, it reflects 71% along a, 68% along b and 68% along c, a contrast of 3 points.", "The absorption of a small sphere of it in water has no strong, clear peak between 0.5 and 5 eV, but rises to 29 μm² per μm³ by 5 eV. The sphere's plasmon needs ε₁ near −3.5 and a small ε₂."]}, "run_times": {"this_property": ["r²SCAN single point with independent-particle optics (12 atoms, 320 k-points, 160-point k-mesh for the optics, 205 bands, k·p interpolation between the k-points): 3.1 min on 4 vCPUs (AMD EPYC)."]}}